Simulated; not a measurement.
{"formula": "CaAs2O6", "space_group": "P-31m", "property": "point defect", "of": {"defect": "N on O's site"}, "method": {"name": "r²SCAN supercell at one k-point, searched from several starting structures in PBEsol, corrected for its size, and set against HSE06's band edges", "program": "VASP 6.6.1, with our DFT code for the band edges and the permittivity, and pydefect 0.10.1 for the correction", "known_error": "Twenty-four acceptors' levels were 0.26 eV from measured ones on average, and mostly too deep; formation energies were 0.5 eV off for Schottky and Frenkel pairs, nearly all in halides, and a like calculation of neutral oxygen vacancies was 0.8 eV off."}, "notes": ["Charges from +1 to −1 were calculated, in a supercell of 72 atoms whose images lie 9.7 Å apart. There, at one mean-value k-point, away from Γ, VASP relaxed eight defect structures with PBEsol, and then, with r²SCAN, the best at each charge that the defect held. A relaxation stops, often at its first step in the second functional, once it is predicted to gain under 4 meV more in the first or 8 meV in the second, and that gain is counted. One that runs out of steps may have up to 50 meV left. The size correction (after Kumagai and Oba) uses a static permittivity of 7.0 to 11.1 by axis.", "N₂ and O₂ are taken as no richer than at 1000 K and 1 bar, and all else is at 0 K.", "Each charge's spin was chosen in PBEsol, at a k-point that splits degenerate levels, so a higher one may be the true one. Only the nearest neighbours are listed, so longer bonds may be left out. HSE06 often makes so wide a gap too narrow, by a few tenths of an eV or, in the widest, by over 2 eV, so levels may lie further from one edge or both than is given, and one just inside the true gap may be missed. The edges' error also passes into the formation energies of charged states, and of those with a shallow or localised carrier.", "The remaining notes are on the crystal's structure and ground state.", "The gap in r²SCAN is typically 20 to 30% too narrow, by our tests."], "structure": {"cell": {"a": 4.841, "c": 5.098}, "sites": [["Ca", "1a", 0, 0, 0], ["As", "2d", "1/3", "2/3", 0.5], ["O", "6k", 0.3769, 0, 0.2981]], "relaxed_in": "r²SCAN", "starting_structure": "a calculated one from the Materials Project"}, "values": {"host_band_gap_eV": 5.71, "stable_charges": [1, 0, -1], "transition_levels": [{"charges": "+1/0", "above_valence_band_eV": 1.16, "below_conduction_band_eV": 4.55}, {"charges": "0/-1", "above_valence_band_eV": 3.14, "below_conduction_band_eV": 2.57}], "formation_energy_with_fermi_level_at_valence_band_top_eV": {"+1": 2.63, "0": 3.8, "-1": 6.94}, "formation_energy_with_fermi_level_in_mid_gap_eV": 3.8, "growth_for_these_energies": {"favours_the_defect": "most", "chemical_potentials_from_elements_at_0_K_eV": {"N": -1.03, "O": -1.73}, "in_equilibrium_with": ["N₂ gas at 1000 K and 1 bar", "solid Ca₂As₂O₇ (structure by analogy)", "solid As₂O₃ from the Materials Project"]}, "unpaired_electrons": {"+1": 2, "0": 1, "-1": 0}, "capture_of_a_carrier": {"charge_before": -1, "captures": "hole", "zero_phonon_line_eV": 3.14, "relaxation_energy_eV": 1.24, "mean_phonon_energy_meV": 66, "huang_rhys_factor": 18.9, "classical_barrier_to_nonradiative_capture_eV": 0.73, "emission_peak_if_radiative_eV": 1.9, "emission_width_at_300_K_eV": 0.73}}, "ground_state": {"method": "r²SCAN", "program": "our DFT code", "energy_above_hull_meV_per_atom": 0, "magnetic_order": "none"}, "notes_on_the_results": {"notes": ["Aligned by the mean electrostatic potential, HSE06's valence-band top lies 0.85 eV below r²SCAN's, and its conduction-band bottom 0.41 eV above r²SCAN's, whose gap is 4.45 eV with the supercell's settings. Unless it is said below, a deep level stays put while those edges move, so its depth changes by that edge's shift.", "At a charge of −1, it has 2 As at 1.79 Å and 1 Ca at 2.32 Å, where O had 2 As at 1.84 Å and 1 Ca at 2.37 Å. At a charge of 0, with one unpaired electron and 78% of the atoms' spin on one N, it has 2 As at 1.88 Å and 1 Ca at 2.42 Å, where O had 2 As at 1.84 Å and 1 Ca at 2.37 Å. At a charge of +1, with two unpaired electrons and 68% of the atoms' spin on one N, it has 2 As at 1.93 Å, 1 O at 2.23 Å and 1 Ca at 2.62 Å, where O had 2 As at 1.84 Å, 1 Ca at 2.37 Å and 1 O at 2.38 Å.", "At a charge of −1 the defect can capture a hole from the valence-band top, which frees 3.14 eV. The atoms then move, by 2.1 amu^½ Å in mass-weighted distance, and give 1.24 eV to phonons, so the emission peaks at 1.90 eV. Of that relaxation, 0.42 eV is the correction for the cell's size, mostly for the ions' polarisation beyond it. The motion and its forces are only those within the cell. By the forces that set off that motion, the phonons' mean energy is 66 meV, and so the Huang–Rhys factor is 19. That makes the band 0.67 eV wide at half its height in the cold, and 0.73 eV at 300 K. The two states' parabolas cross 0.73 eV up, which is the classical barrier to capture without light. Any error in HSE06's gap passes into these energies. Stiff modes rule the phonons' mean energy, so the Huang–Rhys factor is a lower bound. The hole is taken from its band's edge, though by this method it first traps itself in this crystal, by 0.88 eV, which would lower the zero-phonon line by as much. In our tests in GaN, this method's emission peaks were 0.15 to 0.9 eV too low."]}, "run_times": {"this_property": ["Our DFT code, r²SCAN single point (9 atoms, 5×5×5 k-mesh): 6 s on 4 vCPUs (AMD EPYC).", "Our DFT code, HSE06 single point with band energies (9 atoms, 4×4×4 k-mesh, bands at 4 k-points): 21 s on 16 vCPUs (AMD EPYC).", "Our DFT code, r²SCAN single point with band energies (9 atoms, 6×6×6 k-mesh, bands at 4 k-points): 7 s on 4 vCPUs (AMD EPYC).", "Our DFT code, r²SCAN DFPT Γ-point phonons, permittivity and Born charges with their ground state (9 atoms, 5×5×5 k-mesh, further k-points of its own for the field's response): 11 s on 16 vCPUs (AMD EPYC).", "pydefect, finite-size charge corrections, 8 runs: 2 to 3 s each on 4 vCPUs, summing to 18 s.", "Its runs, timed or not, include those on the perfect crystal, and any on an element, but not those behind its hull of competing phases."]}}